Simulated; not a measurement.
{"formula": "ZrNiBC", "space_group": "P4/nmm", "property": "Bader charges", "method": {"name": "r²SCAN, with Bader's analysis of the density", "program": "our DFT code", "known_error": "In our tests on over 100 crystals, our DFT code's and VASP's mean charges of an element differed by 0.01 e in the median, and by about 0.3 e at most, in perchlorates, where our DFT code's match a calculation with all the electrons."}, "notes": ["A Bader charge is not an oxidation state: in a salt it's usually smaller, and in an alloy it also counts how the atoms share the space.", "Our own script averages the atoms' charges, and gives any maximum of the density on a bond between two like atoms of a non-metal or metalloid to those atoms.", "Electrons between the atoms, as in an electride, count as an atom's unless the density has a maximum there."], "structure": {"origin_choice": 2, "cell": {"a": 3.381, "c": 7.459}, "sites": [["Zr", "2c", 0.25, 0.25, 0.3416], ["Ni", "2a", 0.75, 0.25, 0], ["B", "2c", 0.25, 0.25, 0.8416], ["C", "2c", 0.25, 0.25, 0.6373]], "relaxed_in": "r²SCAN", "starting_structure": "a calculated one, made by putting other elements into a structure from the Materials Project or the Crystallography Open Database and relaxing it with the learned potential PET-OMat"}, "values": {"mean_charges_e": {"Zr": 2.0, "Ni": -0.17, "B": 0.41, "C": -2.25}, "mean_basin_volumes_Å3": {"Zr": 11.7, "Ni": 11.1, "B": 6.4, "C": 13.5}}, "ground_state": {"method": "r²SCAN", "program": "our DFT code", "energy_above_hull_meV_per_atom": 0, "magnetic_order": "none"}, "run_times": {"this_property": ["Our DFT code, r²SCAN single point with Bader charges (8 atoms, 1,024 k-points): 24 s on 4 vCPUs (AMD EPYC)."]}}